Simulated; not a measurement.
{"formula": "Nb3CrFe8", "space_group": "R3m", "property": "magnetocrystalline anisotropy and orbital moments", "method": {"name": "r²SCAN with spin–orbit coupling, in the projected form, by second variation, summed by tetrahedra, without the spins' canting", "program": "dft", "known_error": "On 20 ferromagnetic metals in our tests, given their measured structures and orders, it had the measured easy direction for 16 and the anisotropy constant within a factor of two for 10, but another order can reverse its sign. r²SCAN has no unique form for spins that can tilt. On 60 random magnets with small cells, in the DFT code but with smearing, older PAW data and coarser k-meshes, the spin–orbit part in its multicollinear form, which we trust less, differed from the projected form's by a median of 21%, and had the other sign for 6."}, "notes": ["The anisotropy field is 2K/M, the magnetic hardness is √(K/μ₀M²), and the bound on the energy product is for a coercivity as large as that field.", "The anisotropy is for 0 K, and includes the dipolar energy. We haven't tested the orbital moments against measurements.", "An element's sites are numbered as they come in the structure.", "The remaining notes are on the crystal's structure and ground state.", "r²SCAN puts the magnetic metals Cr, Fe and Co too low in energy beside many of their compounds, so one that has been made can seem unstable, most of all where that element is among its competing phases.", "r²SCAN can give a metal moments that are too large, or that the real one lacks, and can choose the wrong order."], "structure": {"cell": {"a": 4.841, "c": 23.768}, "sites": [["Nb", "3a", 0, 0, 0], ["Nb", "3a", 0, 0, 0.1283], ["Nb", "3a", 0, 0, 0.509], ["Cr", "3a", 0, 0, 0.6294], ["Fe", "3a", 0, 0, 0.3162], ["Fe", "3a", 0, 0, 0.8159], ["Fe", "9b", 0.1668, 0.8332, 0.3994], ["Fe", "9b", 0.1671, 0.8329, 0.8996]], "relaxed_in": "r²SCAN", "starting_structure": "a calculated one from the Alexandria database"}, "values": {"anisotropy_constant_MJ_per_m3": 0.79, "anisotropy_energy_meV_per_magnetic_atom": 0.088, "easy_axis": "c", "direction_is_clear_of_the_k_point_error": true, "anisotropy_field_T": 1.4, "magnetic_hardness_parameter": 0.71, "bound_on_the_energy_product_kJ_per_m3": 395, "spin_magnetisation_T": 1.41, "orbital_moments_μB": {"spins along c": {"Nb1": -0.01, "Nb2": -0.007, "Nb3": -0.011, "Cr": -0.03, "Fe1": 0.041, "Fe2": 0.045, "Fe3": 0.042, "Fe4": 0.04}, "spins along a": {"Nb1": -0.015, "Nb2": -0.011, "Nb3": -0.011, "Cr": -0.03, "Fe1": 0.042, "Fe2": 0.042, "Fe3": 0.044, "Fe4": 0.041}}}, "ground_state": {"method": "r²SCAN", "program": "dft", "energy_above_hull_meV_per_atom": 41, "magnetic_order": "ferrimagnetic"}, "notes_on_the_results": {"notes": ["Spin–orbit coupling is added to the collinear state by second variation. In r²SCAN the spin moments within atomic spheres are Nb1 −0.70, Nb2 −0.57, Nb3 −0.58, Cr 2.99, Fe1 2.56, Fe2 2.56, Fe3 2.47, Fe4 2.45 μB. The magnetic atoms are taken to be those of Cr, Fe1, Fe2, Fe3 and Fe4.", "The easy axis is c. Spins at right angles to it, along a, cost 0.088 meV per magnetic atom more, so K = 0.79 MJ/m³, to within about 0.06 from the k-points and how they are summed.", "In meV per magnetic atom, the energy along a less that along c is made of +0.080 from spin–orbit coupling in second variation with smearing, +0.008 from removing the smearing and −0.001 from the dipolar fields between the atoms (without a sample's shape). Half the change in each element's spin–orbit energy is Nb +0.052, Cr +0.004, Fe +0.025. That splits what two elements cause together equally between them, and would add up to the first part if second order were exact.", "Orbital moments are means over a site's atoms, projected on orthogonalised (Löwdin) atomic orbitals, in second variation, and positive where parallel to the atom's spin.", "The dipolar part is summed over the spin density of the run without spin–orbit coupling. It leaves out each atom's field on itself, taking an atom to be all the points that lie nearest to it.", "In its projected form, r²SCAN sees the spin density only along the direction that is being tested, so a tilt of the spins away from that direction has no exchange field. Symmetry lets the spins cant when they lie along some of these directions. The projected form leaves out the energy of that canting, which can exceed the whole anisotropy, and reverse its sign.", "The finest k-mesh has 2,048 points. The directions' energies are summed on it by tetrahedra, which have no smearing but converge more slowly with the k-mesh. The density, the spin and orbital moments and the elements' shares have a Gaussian smearing of 0.1 eV. The PAW data and the cutoff, of 561 eV, are the defaults of the DFT code."]}, "run_times": {"this_property": ["r²SCAN single point (12 atoms, 256 k-points, spin-polarised): 40 s on 4 vCPUs (Intel Xeon).", "NumPy and SciPy, dipolar sum over the spin density: 5 s on 4 vCPUs (Intel Xeon).", "r²SCAN single point with force-theorem magnetic anisotropy, continued from the converged state (12 atoms, 256 k-points, 2,048-point k-mesh for the non-self-consistent bands, spin-polarised): 6.6 min on 4 vCPUs (Intel Xeon).", "Together these used 29 vCPU-minutes."]}}